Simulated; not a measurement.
{"formula": "C8H12NNaO10", "space_group": "P-1", "property": "band gap under pressure", "method": {"name": "r²SCAN+rVV10, from cells of slightly less and more volume with the shape and atoms relaxed, at 0 K", "program": "dft", "known_error": "In our tests of r²SCAN on nine mostly stiff crystals without moments, the gap's dE/d ln V was on average 1.0 eV from the measured one and its dE/dP 7 meV per GPa, though a soft crystal's error per GPa can be many times that."}, "notes": ["Its molecules, chains or layers are only weakly bound to one another, so the modulus, and any slope per GPa, is rough.", "The remaining notes are on the crystal's structure and ground state.", "The gap in r²SCAN+rVV10 is typically 20 to 30% too narrow, by our tests."], "caution": "Some of these results are doubtful; see the notes after them.", "structure": {"cell": {"a": 6.751, "b": 7.431, "c": 12.684, "alpha": 77.03, "beta": 82.96, "gamma": 74.89}, "sites": [["Na", "2i", 0.2466, 0.0151, 0.4901], ["C", "2i", 0.1373, 0.8833, 0.7859], ["C", "2i", 0.1596, 0.6997, 0.9776], ["C", "2i", 0.2015, 0.7023, 0.8666], ["C", "2i", 0.2083, 0.5312, 0.0536], ["C", "2i", 0.2877, 0.3608, 0.0195], ["C", "2i", 0.2995, 0.5336, 0.8309], ["C", "2i", 0.3321, 0.3657, 0.9092], ["C", "2i", 0.3617, 0.5305, 0.7126], ["O", "2i", -0.0002, 0.0143, 0.8285], ["O", "2i", 0.0716, 0.7806, 0.4929], ["O", "2i", 0.0865, 0.6584, 0.3032], ["O", "2i", 0.2047, 0.9056, 0.6914], ["O", "2i", 0.2426, 0.4878, 0.659], ["O", "2i", 0.2822, 0.1529, 0.2977], ["O", "2i", 0.355, 0.046, 0.9285], ["O", "2i", 0.4382, 0.2182, 0.5246], ["O", "2i", 0.4691, 0.8196, 0.2066], ["O", "2i", 0.4687, 0.4322, 0.3228], ["N", "2i", 0.4116, 0.1845, 0.8751], ["H", "2i", 0.018, 0.4155, 0.6891], ["H", "2i", 0.0355, 0.863, 0.2265], ["H", "2i", 0.0802, 0.7308, 0.4271], ["H", "2i", 0.0873, 0.8318, 1.0039], ["H", "2i", 0.133, 0.6735, 0.5481], ["H", "2i", 0.1774, 0.5314, 0.1393], ["H", "2i", 0.2246, 0.5735, 0.3029], ["H", "2i", 0.3171, 0.226, 0.0765], ["H", "2i", 0.3605, 0.0493, 0.2637], ["H", "2i", 0.375, 0.2345, 0.2952], ["H", "2i", 0.3835, 0.2951, 0.579], ["H", "2i", 0.4494, 0.3118, 0.4575]], "relaxed_in": "r²SCAN+rVV10", "starting_structure": "a measured one from the Crystallography Open Database"}, "values": {"gap_slope_with_pressure_meV_per_GPa": -29.4, "gap_slope_with_log_volume_eV": 0.6, "least_direct_gap_slope_with_log_volume_eV": -0.02, "hydrostatic_bulk_modulus_GPa": 20.5}, "ground_state": {"method": "r²SCAN+rVV10", "program": "dft", "energy_above_hull_meV_per_atom": 221, "band_gap_eV": 2.72, "magnetic_order": "none"}, "notes_on_the_results": {"notes": ["With 2% less and more volume (steps of 0.02 in ln V), and the shape and atoms relaxed, the pressure changes by +0.44 and −0.38 GPa, which is a bulk modulus of 20.5 GPa. Each 1% of volume changes a by 0.47%, b by 0.20% and c by 0.37%, and the angles too.", "The r²SCAN+rVV10 gap changes by −16 meV when squeezed and by +8 meV when stretched, so dE/d ln V is 0.60 eV and dE/dP is −29.4 meV per GPa. The two sides differ, so that slope is rough.", "The least direct gap changes by −2 meV when squeezed and by −3 meV when stretched, so its dE/d ln V is −0.02 eV and its dE/dP is 0.9 meV per GPa. The two sides differ, so that slope is rough.", "A slope of under 1 eV in the volume is within the method's error, so even its sign is unsure.", "The remaining notes are on the crystal's structure and ground state.", "Its volume ends 5% smaller than in the measured structure from which it began. The calculation leaves out thermal and zero-point expansion."]}, "run_times": {"this_property": ["r²SCAN+rVV10 relaxation in a fixed cell, 11 runs (64 atoms, 80 k-points): from 36 s (1 step) to 2.1 min (9 steps) on 16 vCPUs (AMD EPYC), summing to 16 min.", "r²SCAN+rVV10 single point with band energies, 3 runs (64 atoms, 18 k-points): from 17 s (bands at 42 k-points) to 22 s (bands at 62 k-points) on 16 vCPUs (AMD EPYC), summing to 57 s.", "Together these used 4.5 vCPU-hours."]}}